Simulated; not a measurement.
{"formula": "C9H14N2O2S2", "space_group": "P-1", "property": "spin–orbit splittings at the band edges", "method": {"name": "r²SCAN with spin–orbit coupling", "program": "dft", "known_error": "In our tests on 11 semiconductors with no atom heavier than tellurium, r²SCAN's split-off energies were typically 5% under the measured ones (in Carrier and Wei, arXiv:cond-mat/0403409), while its gaps are usually too narrow, and its spin splittings have had only one test against measurement (Sakano et al., arXiv:1205.3005)."}, "notes": ["The bands, and so the gap, were made self-consistent with spin–orbit coupling, with no atom moved.", "The crystal has an inversion, which with time reversal keeps every level twofold, so no band's spins are split.", "Coordinates of k are in the reciprocal axes of the conventional cell.", "The remaining notes are on the crystal's structure and ground state.", "In a crystal of molecules, the gap in r²SCAN+rVV10 was typically 35 to 45% narrower than by G₀W₀ in our tests."], "structure": {"cell": {"a": 6.455, "b": 7.035, "c": 12.569, "alpha": 101.91, "beta": 92.58, "gamma": 92.24}, "sites": [["C", "2i", 0.026, 0.4786, 0.2], ["C", "2i", 0.2828, 0.814, 0.649], ["C", "2i", 0.289, 0.9766, 0.7498], ["C", "2i", 0.2982, 0.2915, 0.2416], ["C", "2i", 0.3612, 0.1181, 0.2913], ["C", "2i", 0.377, 0.7138, 0.4263], ["C", "2i", 0.4123, 0.8802, 0.1238], ["C", "2i", 0.4346, 0.243, 0.9404], ["C", "2i", 0.4478, 0.2338, 0.4889], ["H", "2i", 0.0619, 0.4456, 0.1145], ["H", "2i", 0.0981, 0.6193, 0.2397], ["H", "2i", 0.141, 0.5236, 0.7917], ["H", "2i", 0.1722, 0.8393, 0.5864], ["H", "2i", 0.2001, 0.9373, 0.8145], ["H", "2i", 0.2307, 0.1098, 0.73], ["H", "2i", 0.2453, 0.6718, 0.667], ["H", "2i", 0.2236, 0.0405, 0.3115], ["H", "2i", 0.2743, 0.8353, 0.4307], ["H", "2i", 0.2816, 0.5901, 0.4406], ["H", "2i", 0.3124, 0.1516, 0.9653], ["H", "2i", 0.3601, 0.3348, 0.891], ["H", "2i", 0.4385, 0.6774, 0.3461], ["H", "2i", 0.4887, 0.6669, 0.9871], ["O", "2i", 0.0999, 0.3281, 0.2529], ["O", "2i", 0.4221, 0.3835, 0.2004], ["N", "2i", 0.496, 0.8177, 0.6138], ["N", "2i", 0.4892, -0.006, 0.2169], ["S", "2i", 0.163, 0.8799, 0.0824], ["S", "2i", 0.2002, 0.24, 0.5225]], "relaxed_in": "r²SCAN+rVV10", "starting_structure": "a measured one from the Crystallography Open Database"}, "values": {"r²SCAN_gap_without_the_coupling_eV": 2.7, "r²SCAN_gap_with_the_coupling_eV": 2.7, "valence_top_at": "near k = (0.46, 0, −0.54)", "conduction_bottom_at": "Γ", "valence_spin_splitting_meV": 0, "valence_spin_splitting_coefficient_α_eV_Å": 0, "conduction_spin_splitting_meV": 0, "conduction_spin_splitting_coefficient_α_eV_Å": 0}, "ground_state": {"method": "r²SCAN+rVV10", "program": "dft", "energy_above_hull_meV_per_atom": 191, "magnetic_order": "none"}, "notes_on_the_results": {"notes": ["Without the coupling, neither edge is a threefold level that lies clear of the other bands, so no split-off energy is given."]}, "run_times": {"this_property": ["r²SCAN single point, 2 runs (58 atoms): 8 s (18 k-points) and 16 s (72 k-points) on 16 vCPUs (AMD EPYC).", "r²SCAN single point with band energies, 2 runs (58 atoms, 18 k-points): 14 s (bands at 31 k-points) and 21 s (bands at 53 k-points) on 16 vCPUs.", "r²SCAN+SOC single point with band energies (58 atoms, 18 k-points, with a search for the band edges over many further k-points): 18 s on 16 vCPUs (AMD EPYC).", "Together these used 21 vCPU-minutes."]}}